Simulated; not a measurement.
{"formula": "LaTa3O9", "space_group": "C2/m", "property": "refractive index and optical absorption", "method": {"name": "r²SCAN by independent particles, moved to HSE06's gap, without excitons, local fields, phonons or spin–orbit coupling", "program": "dft", "known_error": "In our tests on 54 crystals with direct gaps over 1.2 eV, it missed the refractive index measured below the gap by 3% on average, while Abbe numbers were about a quarter too high, and absorption near the edge was often only half the measured."}, "notes": ["r²SCAN misplaces the f levels of La, so the transitions from or to them are unreliable.", "The onsets share the error of HSE06's gap. In our tests on 25 oxides of early transition metals to which it gave 2 to 4 eV, HSE06 missed the measured gap, mostly an edge of absorption, by 0.4 eV on average, and was usually too wide.", "Coordinates of k are in the reciprocal axes of the conventional cell.", "The remaining notes are on the crystal's structure and ground state.", "The gap in r²SCAN is typically 20 to 30% too narrow, by our tests."], "values": {"refractive_index_at_long_wavelengths": 2.09, "electronic_permittivity": 4.38, "refractive_index_at_589_nm": 2.15, "refractive_index_at_589_nm_by_polarisation": {"at 47° from a": 2.15, "at 12° from c": 2.15, "along b": 2.16}, "birefringence_at_long_wavelengths": 0.008, "birefringence_at_589_nm": 0.011, "abbe_number": 27, "onset_of_direct_absorption_at_1_per_μm_eV": 4.37, "onset_above_band_gap_eV": 0.55, "onset_of_direct_absorption_at_10_per_μm_eV": 4.96, "direct_absorption_at_589_nm_per_μm": 0, "efficiency_of_an_ideal_solar_cell_0.5_μm_thick_by_direct_absorption_percent": 0.0}, "structure": {"cell": {"a": 16.651, "b": 5.541, "c": 9.689, "beta": 125.02}, "sites": [["La", "4i", 0.1681, 0, 0.0008], ["Ta", "4i", 0.0846, 0, 0.2518], ["Ta", "4i", 0.2473, 0, 0.734], ["Ta", "4i", 0.424, 0, 0.26], ["O", "2a", 0, 0, 0], ["O", "2d", 0, 0.5, 0.5], ["O", "4i", 0.1656, 0, 0.4963], ["O", "4i", 0.3248, 0, 0.0004], ["O", "8j", 0.0091, 0.2406, 0.7673], ["O", "8j", 0.165, 0.2412, 0.233], ["O", "8j", 0.1734, 0.2495, 0.7703]], "relaxed_in": "r²SCAN", "starting_structure": "a calculated one from the Materials Project"}, "ground_state": {"method": "r²SCAN", "program": "dft", "energy_above_hull_meV_per_atom": 16, "magnetic_order": "none"}, "notes_on_the_results": {"notes": ["Every transition is moved up by 0.99 eV, which makes the least direct gap 3.99 eV, as in HSE06. The band gap in HSE06 is 3.83 eV, and without phonons nothing is absorbed between the two.", "The transition across r²SCAN's least direct gap, at a point near k = (0.06, 0, 0.23), is weak: its Kane energy 2|p|²/m is 0.07 eV, as a mean over polarisations. The first transition at that point whose mean Kane energy is 1 eV or more lies 0.89 eV higher.", "Direct absorption that is under 1 per μm, but can still matter in a thick piece, begins at the least direct gap of 3.99 eV.", "Some polarisation reaches 1 per μm at 4.33 eV, and at 4.49 eV all of them do, a spread of 0.17 eV. The first polarisation lies along b and the last at 55° from a, 90° apart.", "Up to 11 eV, the mean ε₂, smoothed, has peaks of 6.6 at 6.5 eV and 4.4 at 10.0 eV.", "The remaining notes are on the crystal's structure and ground state.", "The crystal lies 16 meV per atom above another structure of this formula, one built by analogy with a form of PrTa₃O₉, in space group P2_1/m.", "Another structure of this formula, a measured one (COD 1540895) in space group Pnma, lies 12 meV per atom below the crystal."]}, "run_times": {"this_property": ["HSE06 single point with band energies (26 atoms, 36 k-points, bands at 5 k-points): 46 s on 16 vCPUs (AMD EPYC).", "r²SCAN single point with independent-particle optics, 2 runs (26 atoms, 45 k-points): 28 s (1 k-point for the optics, 95 empty bands) and 15 min (133 empty bands) on 4 vCPUs (AMD EPYC).", "Together these used 72 vCPU-minutes."]}}